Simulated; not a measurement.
{"material": "amorphous Hf₅₉Si₄₁ oxynitride with 33% N", "nominal_atomic_percent": {"Hf": 21.72, "N": 20.85, "O": 42.34, "Si": 15.09}, "how_its_cells_were_made": "The learned potential PET-MAD-S 1.6 cooled 6 melts of about 100 atoms (starting temperature 4200 to 4500 K) at 92 to 98 K/ps, with its pressure corrected to DFT's, to 45% of their starting temperature, and then to 300 K in a few ps. VASP, in r²SCAN+rVV10 without spin, then relaxed each glass's atoms and volume at 0 K. Springs kept the hot anions from pairing. So fast a quench leaves more disorder than a real glass has, and the composition may really crystallise or unmix.", "cell": "Number 1 of 6. One cell's values scatter about the glass's.", "atoms_in_the_cell": {"Hf": 21, "N": 20, "O": 42, "Si": 15}, "structure": {"method": "A learned potential's quench, last relaxed in r²SCAN+rVV10 by our DFT code.", "cubic_cell_side_angstrom": 10.627, "positions_angstrom": {"Hf": [[9.29, 1.8, 3.74], [1.03, 6.33, 10.43], [7.44, 9.76, 5.06], [8.56, 4.9, 1.22], [9.75, 8.63, 8.54], [1.02, 6.41, 3.24], [2.57, 8.4, 5.53], [1.64, 9.49, 0.5], [6.45, 4.57, 9.11], [6.95, 7.15, 3.43], [9.27, 1.61, 6.92], [6.04, 2.28, 6.14], [2.54, 1.67, 2.75], [3.47, 8.63, 8.78], [7.08, 7.78, 10.22], [3.1, 3.82, 5.02], [4.64, 1.56, 8.97], [5.01, 9.93, 0.89], [9.69, 4.42, 5.07], [0.98, 2.88, 9.67], [9.17, 8.85, 1.66]], "N": [[1.93, 3.15, 1.07], [9.01, 8.03, 6.5], [6.43, 8.71, 6.6], [10.08, 2.53, 0.57], [1.73, 4.88, 9.32], [7.85, 3.05, 4.91], [6.11, 2.81, 8.18], [5.98, 8.96, 3.63], [2.48, 6.0, 1.64], [6.79, 4.89, 2.72], [0.04, 5.17, 1.38], [8.64, 8.57, 3.78], [1.09, 9.02, 8.99], [2.9, 7.13, 3.93], [7.47, 6.4, 8.16], [2.56, 1.89, 4.83], [5.35, 1.28, 0.26], [2.24, 10.33, 6.98], [3.65, 9.99, 4.92], [5.24, 3.54, 4.78]], "O": [[1.12, 4.79, 4.46], [4.27, 1.49, 6.76], [9.05, 0.39, 5.1], [9.67, 6.3, 4.26], [3.31, 7.59, 7.13], [4.41, 0.45, 2.61], [8.24, 6.88, 1.77], [7.36, 0.56, 7.04], [0.63, 8.12, 4.82], [6.03, 0.63, 4.76], [8.74, 4.84, 9.69], [9.14, 7.9, 10.37], [9.32, 3.78, 2.87], [10.13, 2.62, 8.32], [9.2, 0.36, 2.28], [3.14, 2.89, 8.97], [3.3, 3.74, 3.01], [7.04, 9.17, 1.04], [7.08, 6.48, 5.3], [10.33, 2.55, 5.5], [6.91, 2.23, 2.53], [6.49, 5.89, 0.21], [10.34, 6.64, 8.62], [3.0, 4.48, 6.87], [5.1, 6.7, 2.19], [10.17, 10.59, 7.65], [1.63, 0.19, 1.9], [10.1, 10.22, 0.17], [5.19, 8.32, 9.98], [3.39, 10.22, 10.23], [4.58, 5.18, 8.87], [3.46, 8.7, 1.71], [7.91, 1.1, 0.22], [4.5, 4.37, 0.91], [9.34, 4.88, 6.93], [5.18, 10.28, 8.36], [1.41, 0.98, 9.35], [0.47, 8.07, 1.68], [2.58, 7.58, 10.22], [6.98, 3.54, 0.31], [0.56, 2.33, 3.04], [7.7, 9.32, 8.87]], "Si": [[1.13, 10.51, 8.2], [3.1, 0.67, 5.89], [2.98, 4.38, 1.55], [9.44, 0.99, 0.72], [6.72, 2.02, 0.86], [3.16, 4.49, 8.47], [6.62, 9.88, 7.78], [7.4, 7.31, 6.67], [0.28, 3.43, 1.78], [3.51, 7.21, 2.36], [9.07, 5.66, 8.32], [5.67, 5.29, 1.5], [4.96, 10.26, 3.93], [6.61, 3.49, 3.74], [9.66, 7.83, 4.94]]}}, "density": {"method": "The volume that VASP's r²SCAN+rVV10 gave after the learned potential's quench.", "known_error": "It was 4% from the measured density (root mean square) in 45 oxide glasses and dense films.", "g_per_cm3": 7.09}, "thermal_conductivity": {"method": "Calculated by the harmonic theory of Allen and Feldman, in r²SCAN+rVV10 without spin, by our plane-wave PAW DFT code. That relaxed the cell's atoms again at its volume, to 0.003 eV/Å, and found its force constants by perturbation theory, at 500 eV and Γ. They were interpolated to 4×4×4 wavevectors, with the long-ranged forces of the Born charges. A mode's diffusivity sums its couplings to the others by the heat flux, and we gave that sum's delta function a Gaussian's standard deviation of 1.4 meV, which is four spacings of the lower half of the modes. The modes have Bose–Einstein statistics, and the structure is frozen at every temperature. Anharmonicity, the long free paths of sound waves, any electrons' heat and a film's interfaces are left out.", "known_error": "It usually reads low, and it failed its check on films. For about 55 bulk oxide glasses at room temperature, it gave a median 0.8 of the measured value, and 0.65 to 1.1 for eight in ten. About a quarter of those were measured as diffusivities, which we multiplied by our own heat capacities. For 19 oxide and nitride films the median was 0.8 too, but that range was 0.5 to 1.6, and it predicted the changes between one laboratory's films no better than assuming none. In–Zn and In–Ga–Zn oxides read 0.45 to 0.75, and no oxide of Hf or Zr could be checked. Other temperatures are nearly unchecked, and the cold values can be much lower still, as Si₃N₄'s was at 100 K.", "at_300_k_w_per_m_k": 0.7, "along_x_y_and_z_at_300_k_w_per_m_k": [0.723, 0.674, 0.704], "by_temperature_w_per_m_k": {"100 K": 0.335, "150 K": 0.463, "200 K": 0.564, "250 K": 0.641, "300 K": 0.7, "400 K": 0.781, "500 K": 0.829, "600 K": 0.86}}, "dielectric_response": {"method": "Perturbation theory in r²SCAN+rVV10 by our DFT code, on a shifted 2×2×2 mesh, with the ions' part from the harmonic modes at Γ. One soft mode can dominate that part in a cell.", "known_error": "These weren't themselves checked against measurements. In 356 oxide cells both constants were a median 2% above those of a method in VASP, whose static constant erred by about 25% against measured oxides. That one was 1.6 to 1.8 times too high for five of nine films with much La or Zr, and only 0.4 to 0.6 of the four highest measured constants, those of Nb₂O₅, SrTa₂O₆, LaLuO₃ and a bismuth borate.", "electronic_dielectric_constant": 4.34, "static_dielectric_constant": 16.8, "mean_born_charges_e": {"Hf": 4.83, "N": -2.69, "O": -2.35, "Si": 3.4}}, "run_times": ["r²SCAN+rVV10 relaxation, perturbation theory with a field and Allen–Feldman sums in our DFT code (98 atoms): 648 s on 16 vCPUs (AMD EPYC)."]}